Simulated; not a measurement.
{"formula": "Rb2(HTe)(SeH)", "space_group": "Pm", "property": "effective masses", "method": {"name": "r²SCAN+rVV10 without spin–orbit coupling or phonons, as the bare bands' conductivity masses, averaged over each edge's carriers at 300 K", "program": "The DFT code and BoltzTraP2 26.3.1", "known_error": "In our tests against HSE06 with spin–orbit coupling, r²SCAN's mean masses were 8% off for the electrons of 12 semiconductors and 13% off for the holes of nine, which were mostly too light."}, "notes": ["A carrier's mass is the harmonic mean over directions.", "The distance to the next band is the least at one k-point, among the states within 0.1 eV of the edge.", "Spin–orbit coupling on its heavy atoms can change the masses markedly.", "The remaining notes are on the crystal's structure and ground state.", "The gap in r²SCAN+rVV10 is typically 20 to 30% too narrow, by our tests.", "With spin–orbit coupling a gap in r²SCAN+rVV10 is usually too narrow, so it needn't be nearer the real one than the gap without."], "values": {"electron_mass_mₑ": 0.5, "electron_masses_by_direction_mₑ": {"at 23° from a": 0.42, "along b": 0.51, "along [101]": 0.62}, "electron_density_of_states_mass_mₑ": 0.55, "effective_density_of_conduction_states_at_300_K_per_cm3": 1e+19, "conduction_bottom_at": "Γ", "distance_to_the_next_conduction_band_eV": 0.23, "hole_mass_mₑ": 1.4, "hole_masses_by_direction_mₑ": {"at 20° from the normal to the bc plane": 1.4, "along b": 1.4, "at 20° from c": 1.5}, "hole_density_of_states_mass_mₑ": 2.0, "effective_density_of_valence_states_at_300_K_per_cm3": 7e+19, "valence_top_at": "Γ", "distance_to_the_next_valence_band_eV": 0.0}, "structure": {"cell": {"a": 4.759, "b": 5.523, "c": 7.292, "beta": 103.93}, "sites": [["Rb", "1a", 0, 0, 0], ["Rb", "1b", 0.5075, 0.5, 0.5025], ["H", "1a", 0.692, 0, 0.3435], ["H", "1b", 0.7689, 0.5, 0.1359], ["Te", "1a", 1.0095, 0, 0.5026], ["Se", "1b", 0.4901, 0.5, 0.9943]], "relaxed_in": "r²SCAN+rVV10", "starting_structure": "a calculated one from the Open Quantum Materials Database"}, "ground_state": {"method": "r²SCAN+rVV10", "program": "dft", "energy_above_hull_meV_per_atom": 43, "magnetic_order": "none"}, "run_times": {"this_property": ["r²SCAN+rVV10 single point with band energies (6 atoms, 48 k-points, bands at 98 k-points): 15 s on 4 vCPUs (Intel Xeon).", "r²SCAN+rVV10 single point with band energies, 4 runs (6 atoms, 48 k-points): from 7 s to 11 s (both of those: bands at 320 k-points) on 16 vCPUs, summing to 35 s.", "BoltzTraP2, band interpolation and Boltzmann transport (6 atoms, 6 bands, 603 irreducible k-points): 11 s on 4 vCPUs (AMD EPYC).", "Together these used 11 vCPU-minutes."]}}